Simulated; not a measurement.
{"formula": "NaLiSnAs2", "space_group": "C2/m", "property": "Mössbauer parameters", "of": {"nucleus": "119Sn"}, "method": {"name": "r²SCAN+rVV10", "program": "dft", "known_error": "In our tests its isomer shifts missed 27 measured ones by 0.12 mm/s on average, and its splittings were typically a quarter off, and too large for tin(II)."}, "notes": ["The parameters are for atoms at rest. Velocities are for the γ ray of 23.87 keV. The splitting has the sign of eQVzz, for the excited level's tabulated quadrupole moment Q of −132 mb (Stone, IAEA, INDC(NDS)-0833, 2021).", "The isomer shift is against CaSnO₃ or SnO₂, from the density at the nucleus by a straight line that is fitted to the measured shifts of 27 sites. How well it ranks similar crystals hasn't been tested.", "Spin–orbit coupling is left out, which can move the gradients at and beside Sn. In our tests it moved some heavy elements' by next to nothing, and Bi's in Bi₂Se₃ by over half."], "caution": "The crystal's structure or ground state is in some doubt; see the notes after the results.", "structure": {"cell": {"a": 13.709, "b": 4.231, "c": 8.736, "beta": 102.91}, "sites": [["Na", "4i", 0.1366, 0, 0.1807], ["Li", "4i", 0.1878, 0, 0.5694], ["Sn", "4i", 0.4304, 0, 0.3032], ["As", "4i", 0.1535, 0, 0.8559], ["As", "4i", 0.3768, 0, 0.5818]], "relaxed_in": "r²SCAN+rVV10", "starting_structure": "a calculated one from the Alexandria database"}, "values": {"sites": {"Sn": {"isomer_shift_mm_per_s": 1.77, "quadrupole_splitting_mm_per_s": -0.53, "Vzz_1e21_V_per_m2": 6.17, "asymmetry": 0.51, "Vzz_axis": "towards a neighbouring As"}}}, "ground_state": {"method": "r²SCAN+rVV10", "program": "dft", "energy_above_hull_meV_per_atom": 41, "magnetic_order": "none"}, "notes_on_the_results": {"notes": ["By Löwdin's projections, Sn's valence shell holds 1.31 s and 2.31 p electrons, of which the p orbital along the axis of Vzz holds 0.75 electrons, and the two across it 0.78 each on average. These counts move charge from anions to cations, so they compare only between sites with like neighbours, and to about 0.03 electron. In our tests an imbalance of under 0.2 electron followed the gradient poorly. In a few test crystals an s electron was worth about +3.6 mm/s of shift, and a p electron −0.4.", "The remaining notes are on the crystal's structure and ground state.", "In r²SCAN+rVV10, a gap as narrow as this crystal's is often half the real one, or less."]}, "run_times": {"this_property": ["r²SCAN+rVV10 single point with electric field gradients (10 atoms, 200 k-points): 11 s on 16 vCPUs (Intel Xeon).", "r²SCAN+rVV10 single point (10 atoms, 200 k-points): 12 s on 16 vCPUs (Intel Xeon).", "Together these used 6.1 vCPU-minutes."]}}